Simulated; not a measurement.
{"formula": "LaNiO3", "space_group": "R-3c", "property": "surface energy and work function", "of": {"face": "(1 0 -1 1)", "termination": "half a plane of Ni, with O at 0.88 Å beneath it as cut"}, "method": {"name": "r²SCAN on a slab", "program": "dft"}, "notes": ["The cut leaves half of one plane on each side, and a face that ends in a whole plane can have very different values.", "The cut breaks 23.7 La–O (2.44 to 3.02 Å) and 11.8 Ni–O (1.94 Å) bonds per nm², for the two new faces together.", "In r²SCAN+U (U = 2.4 eV on Ni) the crystal is a metal. Here it's relaxed and cut without the U, since our slabs can't be started from the orbitals that it fills with one. The slab's d or f electrons may still have settled in other orbitals than the crystal's, which isn't checked directly.", "The slab is bare and stoichiometric. A learned potential (PET-OMat) chose its cut and starting positions, from which r²SCAN relaxed it.", "The remaining notes are on the crystal's structure and ground state.", "Without a U, r²SCAN can turn an insulating oxide or halide with moments into a metal.", "r²SCAN can give a metal moments that are too large, or that the real one lacks, and can choose the wrong order."], "caution": "Some of these results are doubtful; see the notes after them.", "values": {"surface_energy_J_per_m2": null, "work_function_eV": null}, "structure": {"cell": {"a": 5.461, "c": 13.084}, "sites": [["La", "6a", 0, 0, 0.25], ["Ni", "6b", 0, 0, 0], ["O", "18e", 0.4471, 0, 0.25]], "relaxed_in": "r²SCAN", "starting_structure": "a measured one from the Crystallography Open Database", "slab": {"atoms": 60, "thickness_A": 13.3, "surface_cell": {"a": 5.38, "b": 9.41, "gamma": 91.0}}}, "ground_state": {"method": "r²SCAN", "program": "dft", "energy_above_hull_meV_per_atom": 0, "magnetic_order": "ferromagnetic"}, "notes_on_the_results": {"notes": ["More than 3.5 Å below the face, neighbouring atoms move 0.8 Å against each other as the slab relaxes, so it may no longer be a piece of this crystal. So its figures are unreliable, and none is given as a value.", "The remaining notes are on the crystal's structure and ground state.", "The Ni ions lie on a symmetry axis and, by a rough count from the net moment, may have their d level partly filled, and no run started from a Jahn–Teller distortion that alternates from ion to ion. So r²SCAN could have missed a gap that needs such a distortion, or an order of the orbitals or charges."], "on_the_method": {"known_error": "None applies, since it gives no value."}}, "run_times": {"this_property": ["The learned potential PET-OMat, first guess at the structure, which DFT may not use (10 atoms): 8 s on 4 vCPUs (Intel Xeon).", "The learned potential PET-OMat, screening and relaxations of candidate slabs, 3 runs (at most 96 atoms): from 41 s (1 face) to 2.0 min (13 faces) on 16 vCPUs, summing to 4.0 min.", "r²SCAN relaxation in a fixed cell, 5 runs (spin-polarised, cell with vacuum): from 5.8 min (40 atoms, 35 k-points, 6 steps) to 3.0 h (60 atoms, 28 k-points, 27 steps) on 16 vCPUs, summing to 5.1 h.", "r²SCAN single point, 10 runs (spin-polarised): from 76 s (10 atoms, 1,500 k-points) to 41 min (60 atoms, 60 k-points, cell with vacuum) on 16 vCPUs, summing to 2.0 h.", "r²SCAN single point with band energies (60 atoms, 60 k-points, bands at 22 k-points, spin-polarised, cell with vacuum): 20 min on 16 vCPUs (AMD EPYC).", "Together these used 120 vCPU-hours.", "These runs were for 5 cuts of its faces together."]}}